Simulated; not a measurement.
{"formula": "Zr5Ga2Si", "space_group": "I4/mcm", "property": "a calculation that gave no result", "of": {"calculation": "magnetocrystalline anisotropy", "settings": {"functional": "r2SCAN", "self-consistent": false}}, "method": {"name": "magnetocrystalline anisotropy, for the crystal as relaxed in r²SCAN", "program": "dft"}, "notes": ["The remaining notes are on the crystal's structure and ground state.", "r²SCAN can give a metal moments that are too large, or that the real one lacks, and can choose the wrong order."], "structure": {"cell": {"a": 7.138, "c": 12.557}, "sites": [["Zr", "4c", 0, 0, 0], ["Zr", "16l", 0.1689, 0.6689, 0.1515], ["Ga", "8h", 0.3717, 0.8717, 0], ["Si", "4a", 0, 0, 0.25]], "relaxed_in": "r²SCAN", "starting_structure": "a calculated one from the Alexandria database"}, "ground_state": {"method": "r²SCAN", "program": "dft", "energy_above_hull_meV_per_atom": 77, "magnetic_order": "ferromagnetic"}, "notes_on_the_results": {"notes": ["The anisotropy is not settled, since the spins' response to spin–orbit coupling could not be solved."]}, "run_times": {"this_calculation": ["r²SCAN single point with force-theorem magnetic anisotropy, stopped by an error (16 atoms, 147 k-points, spin-polarised): 55 s on 16 vCPUs (Intel Xeon)."]}}